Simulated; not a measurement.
{"formula": "CaCu3Ga2Sb2O12", "space_group": "Pn-3", "property": "Bader charges", "method": {"name": "r²SCAN+U (U = 3 eV on Cu), with Bader's analysis of the density", "program": "our DFT code", "known_error": "In our tests on over 100 crystals, our DFT code's and VASP's mean charges of an element differed by 0.01 e in the median, and by about 0.3 e at most, in perchlorates, where our DFT code's match a calculation with all the electrons."}, "notes": ["A Bader charge is not an oxidation state: in a salt it's usually smaller, and in an alloy it also counts how the atoms share the space.", "Our own script averages the atoms' charges, and gives any maximum of the density on a bond between two like atoms of a non-metal or metalloid to those atoms.", "The values leave out spin–orbit coupling.", "The remaining notes are on the crystal's structure and ground state.", "In our tests on ten oxides and oxychlorides of divalent Cu, the gap in r²SCAN with a U missed measured ones by 0.4 eV on average, and was from 1.0 too narrow to 0.4 too wide.", "r²SCAN+U can choose the wrong magnetic order, or give one to a crystal that really has none."], "structure": {"origin_choice": 2, "cell": {"a": 7.459}, "sites": [["Ca", "2a", 0.25, 0.25, 0.25], ["Cu", "6d", 0.25, 0.75, 0.75], ["Ga", "4b", 0, 0, 0], ["Sb", "4c", 0.5, 0.5, 0.5], ["O", "24h", 0.0541, 0.5724, 0.7499]], "relaxed_in": "r²SCAN+U (U = 3 eV on Cu)", "starting_structure": "a calculated one from the Open Quantum Materials Database"}, "values": {"mean_charges_e": {"Ca": 1.61, "Cu": 1.22, "Ga": 2.05, "Sb": 3.08, "O": -1.29}, "mean_basin_volumes_Å3": {"Ca": 11.1, "Cu": 9.7, "Ga": 6.8, "Sb": 8.6, "O": 11.4}}, "ground_state": {"method": "r²SCAN+U", "program": "our DFT code", "energy_above_hull_meV_per_atom": 17, "magnetic_order": "ferromagnetic"}, "run_times": {"this_property": ["Our DFT code, r²SCAN+U single point with Bader charges (40 atoms, 5×5×5 k-mesh, spin-polarised): 48 s on 16 vCPUs (AMD EPYC)."]}}